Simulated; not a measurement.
{"formula": "Nb2CS2", "space_group": "R-3m", "property": "optical response and colour of a metal", "method": {"name": "r²SCAN+rVV10", "program": "dft", "known_error": "In our tests on 21 metals, its reflectance near 633 nm missed the measured one by 4 percentage points in the median, but by 19 to 28 in copper, TiN and AuAl₂, and in an earlier test by 38 in VN."}, "notes": ["The spectrum is that of independent particles, without local fields or spin–orbit coupling. The free electrons' damping isn't calculated, but taken as 0.1 eV. The transitions between bands are smeared by 0.1 eV, and their lifetimes, which would smooth peaks and dips, are left out.", "A reflectance is a flat surface's at normal incidence, and the colour is that of its mirror reflection in daylight. They and ε are means over polarisations. The film is free-standing and has that mean ε, and the sunlight is AM1.5G. The sphere is far smaller than the wavelength, and a value for a range is a mean over photon energy. The dip is the lowest clear local minimum from 390 to 750 nm, and its place is only rough.", "Local fields would change ε most for light polarised perpendicular to its layers.", "The lowest plasmon is taken as the first energy at which ε₁ rises through zero with an ε₂ under 2, or under 5 if that zero is sharp. The strongest peak of energy loss can lie far higher. Over 8 eV ε₁ often grazes zero, so the plasmon can be many eV wide, and another zero could have counted. Its energy hasn't been tested against measurement."], "structure": {"cell": {"a": 3.283, "c": 25.682}, "sites": [["Nb", "6c", 0, 0, 0.3797], ["C", "3a", 0, 0, 0], ["S", "6c", 0, 0, 0.2241]], "relaxed_in": "r²SCAN+rVV10", "starting_structure": "a calculated one from the Materials Project"}, "values": {"unscreened_plasma_energy_of_free_electrons_eV": 3.97, "least_unscreened_plasma_energy_over_polarisations_eV": 1.82, "polarisation_of_plasmon_and_onset": "across c", "lowest_plasmon_eV": 22.16, "interband_onset_eV": null, "reflectance_percent": {"450 nm": 39, "550 nm": 35, "633 nm": 31, "650 nm": 30}, "permittivity_at_633_nm": {"ε1": 9.8, "ε2": 5.5}, "dip_in_reflectance": {"wavelength_nm": 700, "reflectance_percent": 28}, "interband_ε2": {"0.5 eV": 47, "0.75 eV": 21, "1 eV": 6.6, "1.25 eV": 4.5, "1.5 eV": 4.0, "2 eV": 5.6, "3 eV": 13, "5 eV": 12}, "colour_CIELAB": {"L*": 65, "a*": -3, "b*": -6, "C*": 6}, "sunlight_absorbed_by_an_opaque_piece_percent": 54, "daylight_through_a_10_nm_film_percent": 42, "width_of_hyperbolic_range_eV": 0.83, "absorption_of_a_small_sphere_in_water_um2_per_um3": {"400 to 700 nm": 11, "700 to 1350 nm": 11}, "mean_interband_ε2_from_800_to_2500_nm": 14}, "ground_state": {"method": "r²SCAN+rVV10", "program": "dft", "energy_above_hull_meV_per_atom": 36, "magnetic_order": "none"}, "notes_on_the_results": {"notes": ["The free electrons' plasma energy is 3.97 eV (4.7 across c and 1.8 along c). The plasmon is given for light polarised across c, where the crystal conducts best. That polarisation's ε₁ first rises through zero at 1.68 eV, but with an ε₂ of 4.2 that is too damped to count as a plasmon. With such a loss a zero counts only if its width is under a fifth of its energy, and this one's is 0.39 eV. The lowest zero that is sharp, or has little loss, is the plasmon at 22.16 eV.", "Up to 8 eV, the mean ε₂ of the transitions between bands has local peaks of 14 at 2.9 eV and 15 at 4.2 eV. For light polarised across c, the ε₂ of the transitions between bands is already over 1 at 0.3 eV, the lowest energy that is looked at, so no onset is given. A clear window, in which it stays under 1 just above the plasmon, is looked for only where the plasmon lies under 5 eV.", "At 633 nm, by axis, ε is 4.4 + 5.3i across c and 21 + 5.9i along c. Depending on the polarisation, it reflects 25% across c and 42% along c, a contrast of 17 points.", "Between 0.5 and 5 eV, a small sphere of it in water absorbs with its most prominent peak at 1.50 eV, where its cross-section for each volume is 23 μm² per μm³ and ε is −3.3 + 4.9i for the polarisation that absorbs most. By 5 eV that cross-section has risen further, to 41. The sphere's plasmon needs ε₁ near −3.5 and a small ε₂.", "From 0.61 eV to 1.44 eV the crystal is hyperbolic: ε₁ is negative for one polarisation and positive for another, and in both larger in size than ε₂. The loss matters least at 1.00 eV, where ε is −26 + 11i across c and 13 + 3.5i along c. Its lower end is set by the positive ε₁, where ε is 6.7 + 7.0i along c. Its upper end is set by the negative ε₁, where ε is −4.6 + 4.9i across c."]}, "run_times": {"this_property": ["r²SCAN+rVV10 single point with independent-particle optics (5 atoms, 784 k-points, 35 empty bands): 3.7 min on 4 vCPUs (AMD EPYC)."]}}